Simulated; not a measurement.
{"material": "amorphous SiO₂/largely crystalline HfO₂ with an oxide layer of 75% Sr and 25% Eu", "family": "dipole layers between amorphous silica and largely crystalline hafnia", "design": {"dopant": "Eu", "codopant": "Sr", "share": 75}, "added_cations_1e14_per_cm2": {"Eu": 1.81, "Sr": 5.44}, "method": "Learned potentials made this structure. NEP89 quenched the two films, and PET-MAD relaxed them, and then, with every mass set to 25 u, melted the middle of the stack at 5000 K, held it at 3200 K for 4.5 ps, cooled it to 1400 K in 9 ps and then to 100 K, and relaxed it. r²SCAN in VASP at 420 eV (PAW, Γ point, dipole correction) then relaxed it for up to 12 steps, towards 0.12 eV/Å. Atoms tagged 0 stayed where the potentials put them, and those tagged 2 moved as one body. A threshold shift is the vacuum step of a blank, which is the same stack with a layer of HfO₂, less this stack's. The learned potential is poor for open 4f shells, so it melted Y in place of Eu, and only the DFT relaxation tells the two apart. There Eu is trivalent, with its 4f electrons held in the core, so their levels are left out of the gap. Our DFT code has no PAW file of Eu, Gd or Yb with 4f in the core, so VASP calculated these cells. The undoped ones are our DFT code's.", "check_against_measurements": "This method missed its check: for six elements, differences between mean shifts were 0.32 V off, where 0.25 was allowed and predicting no change gives 0.44. That supports a large change's direction, and not its size. The other quantities are unchecked. No measured shift was compared for Eu. Measured with Sr alone, in other stacks: the most negative of five caps of unknown dose (Kirsch et al., Applied Physics Letters, 2008), whose shifts were 0.25 to 0.6 V in size (Sivasubramani et al., VLSI Symposium 2007).", "limits": "There is no silicon channel, gate metal or fixed charge, and the layer was put at the interface by hand. The potentials have no explicit long-range electrostatics. PET-MAD's energies favour large dipoles more than r²SCAN's do, so it probably exaggerates differences between layers. The slab's free faces can set its gap. The melt's height is fixed by an assumed volume for each oxide, which the added thickness mostly repeats.", "note": "This is one small glass. Its step scatters from glass to glass by 0.6 to 1.2 V, depending on the layer, so only the mean of many is a prediction. A state's shares are of its weight inside VASP's PAW spheres, and another division would give other shares.", "zero_of_the_shifts": "The blank only adds HfO₂ to HfO₂, which should shift nothing, yet its vacuum step lies 0.26 ± 0.05 V from that of the stack with no layer, for an unknown cause. So the zero of these shifts is unsure by about that much, and those from the blank were mostly more negative than the measured ones.", "threshold_shift_of_all_cells_V": {"mean": -1.008, "standard_error": 0.083, "cells": 128, "mean_from_the_stack_with_no_layer": -0.743}, "r2SCAN": {"vacuum_step_hafnia_less_silica_eV": -0.232, "slab_gap_eV": 3.955, "highest_filled_state_shares": {"Si": 0.0, "O": 0.9, "Hf": 0.06, "Eu": 0.02, "Sr": 0.01}, "lowest_empty_state_shares": {"Si": 0.11, "O": 0.46, "Hf": 0.08, "Eu": 0.17, "Sr": 0.18}, "threshold_shift_V": -1.546, "largest_force_left_eV_per_angstrom": 0.344, "dopants": {"Eu": {"effective_coordination_number": 4.94, "oxygen_bond_angstrom": 2.289, "share_of_its_oxygens_on_Si": 0.5, "share_of_its_oxygens_on_Hf": 0.4}, "Sr": {"effective_coordination_number": 5.11, "oxygen_bond_angstrom": 2.518, "share_of_its_oxygens_on_Si": 0.52, "share_of_its_oxygens_on_Hf": 0.44}}, "Si_O_Si_bridges": 44, "oxygens_on_one_Si": 8, "O_O_bonds": 0}, "structure_from_the_learned_potentials": {"cell_angstrom": [10.5, 10.5, 29.0], "elements": "Si O O Si O O O O O O O O O O Si O O O O Si O Si O Si O O O Si O O Si O Si Si O O O O O Si O O Si Si Si Si Si O O O O O O Si Si O O O Si Si Si Si O O O O O O Si Si O O O O O Hf O O Hf Hf O O O Hf Hf O Hf O Hf O O Hf O O O O O O O O O O Hf Hf O Hf O Hf Hf Hf O O Hf O O O O O O O O Hf O O O O O O Hf O O Hf O Hf Hf O Hf O Hf Hf Hf O O O Eu Sr O O Sr O O O O O Sr Sr Sr O O Eu Sr", "tags": "01100000110010110111111101010010011001101110101111100110110000110000011012222112121222122211122222122121112111112111221112112121122211112221212211111111111111111", "positions_angstrom": [[5.218, 5.362, 7.913], [1.126, 5.97, 11.484], [8.158, 3.726, 9.193], [4.324, 3.213, 6.024], [1.137, 1.319, 5.839], [6.629, 0.207, 6.042], [0.399, 10.289, 7.994], [4.559, 6.758, 7.354], [2.456, 5.09, 9.351], [1.115, 0.328, 11.02], [2.836, 3.386, 5.382], [2.194, 7.564, 6.57], [0.619, 7.957, 9.908], [7.838, 1.337, 8.159], [1.719, 3.614, 9.171], [9.31, 6.048, 9.993], [4.456, 1.588, 6.152], [9.362, 9.643, 9.908], [5.703, 6.655, 11.631], [10.153, 10.303, 14.019], [5.386, 5.267, 9.508], [4.35, 9.881, 9.331], [3.54, 0.435, 10.178], [7.22, 2.906, 12.083], [0.028, 6.51, 5.421], [9.526, 1.645, 10.218], [10.154, 7.907, 7.575], [10.37, 6.877, 10.917], [5.563, 3.87, 5.148], [4.366, 4.037, 7.446], [8.923, 7.558, 13.698], [4.326, 9.26, 6.201], [7.028, 4.199, 5.849], [9.39, 4.768, 9.013], [9.593, 7.468, 12.175], [3.38, 8.829, 8.566], [7.637, 2.713, 6.058], [9.471, 10.498, 12.446], [6.705, 2.027, 13.343], [1.472, 2.885, 6.118], [3.686, 4.96, 11.623], [4.552, 8.633, 12.878], [4.677, 7.907, 11.456], [0.607, 7.782, 6.251], [2.578, 5.855, 10.795], [0.201, 0.11, 6.372], [10.01, 0.284, 10.925], [8.604, 3.588, 12.313], [1.266, 10.386, 14.151], [7.426, 8.133, 13.585], [3.083, 1.337, 12.582], [1.792, 2.91, 7.71], [9.182, 0.542, 6.061], [5.25, 5.186, 11.116], [8.145, 2.137, 9.534], [9.522, 5.233, 7.471], [5.979, 4.003, 11.882], [2.259, 2.654, 10.346], [10.381, 8.952, 8.807], [7.81, 1.194, 6.557], [5.103, 0.162, 6.594], [3.623, 8.076, 7.14], [0.18, 3.928, 9.433], [7.049, 1.892, 10.732], [5.194, 0.178, 8.202], [0.514, 9.245, 5.537], [6.644, 5.122, 7.144], [0.252, 3.848, 5.645], [9.777, 5.136, 5.884], [2.481, 1.227, 11.108], [9.123, 6.21, 14.562], [8.309, 4.967, 5.162], [1.89, 4.858, 18.145], [5.39, 8.542, 22.028], [5.392, 5.823, 21.843], [1.894, 7.077, 23.425], [1.893, 5.824, 21.843], [4.813, 0.635, 14.853], [8.87, 6.038, 19.725], [5.388, 1.822, 23.417], [7.256, 1.929, 19.59], [3.638, 0.529, 23.781], [3.589, 9.978, 20.112], [7.139, 9.66, 22.314], [0.141, 4.415, 22.331], [1.888, 3.297, 22.035], [3.613, 8.688, 18.085], [7.137, 2.969, 23.851], [8.887, 1.822, 23.419], [8.89, 3.3, 22.038], [7.091, 9.9, 20.13], [3.618, 3.426, 18.11], [7.092, 4.686, 20.181], [7.139, 8.224, 23.847], [1.884, 0.573, 21.83], [8.894, 5.828, 21.849], [8.887, 0.575, 21.83], [1.892, 8.544, 22.027], [7.174, 7.172, 19.851], [0.138, 2.968, 23.852], [5.388, 0.571, 21.829], [3.612, 2.016, 19.877], [3.64, 4.412, 22.324], [1.923, 0.844, 19.686], [0.144, 7.238, 20.056], [5.367, 6.107, 19.649], [3.642, 8.225, 23.846], [1.949, 6.126, 19.72], [6.986, 3.51, 18.326], [0.252, 3.606, 18.384], [5.49, 7.494, 17.976], [3.64, 4.772, 20.134], [5.391, 7.076, 23.426], [9.043, 7.421, 18.06], [3.632, 7.287, 19.665], [1.859, 2.266, 18.177], [7.137, 0.527, 23.786], [3.644, 5.78, 23.798], [1.822, 10.036, 18.125], [7.402, 2.702, 16.576], [0.18, 4.717, 20.166], [3.641, 9.66, 22.31], [8.847, 4.566, 18.276], [3.453, 3.192, 16.168], [7.141, 5.781, 23.804], [1.679, 7.495, 17.978], [8.891, 8.546, 22.036], [0.196, 9.97, 20.237], [8.839, 0.714, 19.799], [5.391, 3.296, 22.032], [0.148, 5.781, 23.807], [1.887, 1.822, 23.418], [0.109, 3.676, 16.384], [5.262, 0.846, 19.717], [7.212, 8.68, 18.363], [9.001, 9.984, 18.262], [0.142, 9.662, 22.312], [0.136, 0.527, 23.787], [8.893, 7.079, 23.432], [0.142, 8.68, 18.651], [7.14, 4.414, 22.329], [3.294, 7.324, 10.815], [3.638, 2.97, 23.847], [0.145, 8.225, 23.845], [3.321, 9.818, 14.203], [0.366, 6.15, 16.169], [3.654, 8.612, 16.066], [7.068, 9.268, 16.454], [5.884, 7.571, 15.381], [9.576, 0.997, 14.903], [5.285, 9.03, 10.402], [5.376, 4.76, 18.099], [5.303, 2.163, 18.064], [10.36, 1.957, 19.534], [1.39, 1.658, 15.93], [4.432, 2.846, 13.887], [6.782, 10.2, 12.529], [5.271, 10.077, 18.156], [9.836, 8.745, 14.435], [6.237, 0.795, 16.404], [8.805, 3.364, 14.712]]}, "structure_after_r2SCAN": {"cell_angstrom": [10.5, 10.5, 29.0], "elements": "Si O O Si O O O O O O O O O O Si O O O O Si O Si O Si O O O Si O O Si O Si Si O O O O O Si O O Si Si Si Si Si O O O O O O Si Si O O O Si Si Si Si O O O O O O Si Si O O O O O Hf O O Hf Hf O O O Hf Hf O Hf O Hf O O Hf O O O O O O O O O O Hf Hf O Hf O Hf Hf Hf O O Hf O O O O O O O O Hf O O O O O O Hf O O Hf O Hf Hf O Hf O Hf Hf Hf O O O Eu Sr O O Sr O O O O O Sr Sr Sr O O Eu Sr", "tags": "01100000110010110111111101010010011001101110101111100110110000110000011012222112121222122211122222122121112111112111221112112121122211112221212211111111111111111", "positions_angstrom": [[5.218, 5.362, 7.913], [1.088, 5.987, 11.435], [8.129, 3.746, 9.134], [4.324, 3.213, 6.024], [1.137, 1.319, 5.839], [6.629, 0.207, 6.042], [0.399, 10.289, 7.994], [4.559, 6.758, 7.354], [2.424, 5.118, 9.296], [1.067, 0.339, 10.986], [2.836, 3.386, 5.382], [2.194, 7.564, 6.57], [0.641, 7.974, 9.891], [7.838, 1.337, 8.159], [1.69, 3.643, 9.14], [9.289, 6.091, 9.952], [4.456, 1.588, 6.152], [9.339, 9.633, 9.876], [5.61, 6.673, 11.695], [9.833, 10.462, 14.003], [5.379, 5.326, 9.501], [4.338, 9.889, 9.33], [3.542, 0.404, 10.258], [7.23, 3.002, 11.984], [0.028, 6.51, 5.421], [9.514, 1.66, 10.156], [10.154, 7.907, 7.575], [10.342, 6.917, 10.882], [5.563, 3.87, 5.148], [4.366, 4.037, 7.446], [8.7, 7.745, 13.512], [4.326, 9.26, 6.201], [7.028, 4.199, 5.849], [9.366, 4.784, 9.01], [9.569, 7.552, 12.108], [3.38, 8.829, 8.566], [7.637, 2.713, 6.058], [9.319, 10.591, 12.37], [6.792, 2.237, 13.334], [1.472, 2.885, 6.118], [3.631, 4.956, 11.578], [4.356, 8.724, 12.798], [4.62, 7.938, 11.437], [0.607, 7.782, 6.251], [2.54, 5.87, 10.744], [0.201, 0.11, 6.372], [9.952, 0.297, 10.891], [8.61, 3.721, 12.007], [0.923, 10.717, 14.174], [7.258, 8.371, 13.263], [2.916, 1.524, 12.552], [1.792, 2.91, 7.71], [9.182, 0.542, 6.061], [5.194, 5.231, 11.095], [8.131, 2.168, 9.508], [9.522, 5.233, 7.471], [5.95, 4.042, 11.806], [2.26, 2.658, 10.262], [10.381, 8.952, 8.807], [7.81, 1.194, 6.557], [5.103, 0.162, 6.594], [3.623, 8.076, 7.14], [0.158, 3.947, 9.436], [7.015, 1.922, 10.693], [5.194, 0.178, 8.202], [0.514, 9.245, 5.537], [6.644, 5.122, 7.144], [0.252, 3.848, 5.645], [9.777, 5.136, 5.884], [2.414, 1.264, 11.064], [8.744, 6.39, 14.38], [8.309, 4.967, 5.162], [1.698, 5.434, 17.734], [5.231, 9.115, 21.586], [5.232, 6.396, 21.402], [1.734, 7.651, 22.984], [1.733, 6.397, 21.402], [4.885, 0.784, 14.479], [8.734, 6.591, 19.309], [5.229, 2.395, 22.975], [7.142, 2.47, 19.13], [3.479, 1.102, 23.34], [3.454, 10.519, 19.636], [6.98, 10.233, 21.872], [-0.019, 4.988, 21.89], [1.728, 3.87, 21.593], [3.5, 9.205, 17.82], [6.978, 3.543, 23.409], [8.728, 2.396, 22.978], [8.731, 3.874, 21.597], [6.951, 10.463, 19.745], [3.516, 3.946, 17.778], [6.919, 5.23, 19.738], [6.98, 8.797, 23.406], [1.724, 1.147, 21.389], [8.735, 6.402, 21.408], [8.728, 1.148, 21.389], [1.733, 9.118, 21.586], [7.04, 7.708, 19.431], [-0.021, 3.542, 23.411], [5.229, 1.145, 21.388], [3.51, 2.527, 19.443], [3.481, 4.985, 21.882], [1.796, 1.389, 19.268], [-0.018, 7.805, 19.668], [5.215, 6.624, 19.251], [3.482, 8.799, 23.404], [1.777, 6.686, 19.308], [6.826, 4.06, 17.897], [0.106, 4.141, 18.016], [5.29, 8.016, 17.679], [3.492, 5.293, 19.684], [5.232, 7.649, 22.985], [8.949, 7.937, 17.671], [3.476, 7.814, 19.35], [1.732, 2.863, 17.863], [6.978, 1.101, 23.345], [3.484, 6.354, 23.357], [1.651, 10.635, 17.687], [7.323, 3.302, 16.174], [0.025, 5.278, 19.76], [3.482, 10.234, 21.868], [8.727, 5.133, 17.859], [3.298, 3.64, 15.826], [6.982, 6.354, 23.362], [1.556, 8.084, 17.675], [8.732, 9.12, 21.594], [0.031, 10.532, 19.803], [8.688, 1.247, 19.38], [5.231, 3.87, 21.59], [-0.011, 6.355, 23.365], [1.728, 2.395, 22.976], [0.002, 4.097, 16.024], [5.196, 1.394, 19.241], [7.023, 9.195, 17.99], [8.785, 10.516, 17.836], [-0.017, 10.236, 21.87], [-0.024, 1.101, 23.345], [8.734, 7.652, 22.99], [-0.018, 9.237, 18.256], [6.981, 4.988, 21.887], [3.276, 7.319, 10.74], [3.479, 3.543, 23.406], [-0.014, 8.798, 23.404], [3.11, 10.109, 14.028], [0.056, 6.688, 15.962], [3.494, 8.969, 15.838], [6.994, 9.46, 16.033], [5.639, 7.801, 15.159], [8.95, 1.048, 14.791], [5.284, 9.013, 10.363], [5.227, 5.327, 17.652], [5.195, 2.735, 17.652], [10.187, 2.489, 19.093], [1.313, 2.142, 15.664], [4.395, 3.075, 13.748], [6.499, 10.422, 12.441], [5.289, 10.58, 17.732], [9.661, 8.844, 14.338], [6.624, 1.151, 15.798], [8.764, 3.89, 14.423]]}, "run_times": ["melt and quench of 2 cells with the learned potential PET-MAD, 64 runs (161 atoms): 1,931 to 5,747 s each on 4 vCPUs (AMD EPYC, Intel Xeon).", "r²SCAN relaxation in VASP, 128 runs (161 atoms): 1,063 to 5,224 s each on 16 vCPUs (AMD EPYC, Intel Xeon).", "HSE06 single point in VASP, 4 runs (161 atoms): 1,303 to 2,457 s each on 16 vCPUs (AMD EPYC, Intel Xeon)."]}